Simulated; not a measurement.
{"material": "amorphous SiO₂/largely crystalline HfO₂ with an oxide layer of 50% Be and 50% Ga", "family": "dipole layers between amorphous silica and largely crystalline hafnia", "design": {"dopant": "Be", "codopant": "Ga", "share": 50}, "added_cations_1e14_per_cm2": {"Be": 3.63, "Ga": 3.63}, "method": "Learned potentials made this structure. NEP89 quenched the two films, and PET-MAD relaxed them, and then, with every mass set to 25 u, melted the middle of the stack at 5000 K, held it at 3200 K for 4.5 ps, cooled it to 1400 K in 9 ps and then to 100 K, and relaxed it. r²SCAN at 500 eV (PAW, Γ point, dipole correction) then relaxed it for up to 12 steps, towards 0.12 eV/Å. Atoms tagged 0 stayed where the potentials put them, and those tagged 2 moved as one body. The undoped stacks' and crystalline oxides' values were calculated beforehand in the DFT code, with the same PAW files. A threshold shift is the vacuum step of a blank, which is the same stack with a layer of HfO₂, less this stack's.", "check_against_measurements": "This method missed its check: for six elements, differences between mean shifts were 0.32 V off, where 0.25 was allowed and predicting no change gives 0.44. That supports a large change's direction, and not its size. The other quantities are unchecked. No measured shift was compared for Be. No measured shift was compared for Ga.", "limits": "There is no silicon channel, gate metal or fixed charge, and the layer was put at the interface by hand. The potentials have no explicit long-range electrostatics. PET-MAD's energies favour large dipoles more than r²SCAN's do, so it probably exaggerates differences between layers. The slab's free faces can set its gap. The melt's height is fixed by an assumed volume for each oxide, which the added thickness mostly repeats.", "note": "This is one small glass. Its step scatters from glass to glass by 0.6 to 1.2 V, depending on the layer, so only the mean of many is a prediction. A state's shares are as the DFT code divides it among the atoms, and another division would give other shares.", "zero_of_the_shifts": "The blank only adds HfO₂ to HfO₂, which should shift nothing, yet its vacuum step lies 0.26 ± 0.05 V from that of the stack with no layer, for an unknown cause. So the zero of these shifts is unsure by about that much, and those from the blank were mostly more negative than the measured ones.", "threshold_shift_of_all_cells_V": {"mean": 0.03, "standard_error": 0.076, "cells": 126, "mean_from_the_stack_with_no_layer": 0.293}, "r2SCAN": {"vacuum_step_hafnia_less_silica_eV": -2.213, "slab_gap_eV": 3.921, "highest_filled_state_shares": {"Si": 0.02, "O": 0.94, "Hf": 0.01, "Be": 0.03, "Ga": 0.0}, "lowest_empty_state_shares": {"Si": 0.0, "O": 0.4, "Hf": 0.59, "Be": 0.0, "Ga": 0.0}, "threshold_shift_V": 0.429, "largest_force_left_eV_per_angstrom": 0.093, "dopants": {"Be": {"effective_coordination_number": 3.06, "oxygen_bond_angstrom": 1.579, "share_of_its_oxygens_on_Si": 0.5, "share_of_its_oxygens_on_Hf": 0.67}, "Ga": {"effective_coordination_number": 3.81, "oxygen_bond_angstrom": 1.847, "share_of_its_oxygens_on_Si": 0.4, "share_of_its_oxygens_on_Hf": 0.67}}, "Si_O_Si_bridges": 41, "oxygens_on_one_Si": 14, "O_O_bonds": 0}, "structure_from_the_learned_potentials": {"cell_angstrom": [10.5, 10.5, 28.0], "elements": "Si Si Si O O Si O Si O O O O O Si O Si O Si O O O Si O O Si O O O O O Si Si Si O Si Si O Si O O O O Si O Si O O O O O Si Si O O O Si Si O O O Si O O Si O O O O O O O O O O Hf O Hf Hf Hf O O Hf O O O O O O Hf Hf O Hf Hf O O Hf Hf O O Hf Hf Hf O O O Hf O Hf O Hf Hf O O O O O Hf O O Hf O O O O O O O O O O Hf O O O O O Hf O O Hf O O O Hf Be O Be O O O O Ga Ga O O O Be Ga O O Be Ga", "tags": "011111111000010101011101111100100011001111100111110000000001000010010111211122221121122112212122121221212111221211121122111121211211222121222221111111111111111111", "positions_angstrom": [[6.223, 4.49, 6.492], [5.843, 4.313, 9.547], [8.306, 2.853, 10.58], [0.145, 5.857, 11.636], [9.424, 6.617, 13.73], [1.336, 5.793, 10.547], [0.9, 5.096, 9.158], [9.953, 7.172, 12.309], [2.283, 2.48, 14.893], [4.187, 0.811, 5.842], [7.568, 8.087, 5.944], [6.368, 3.982, 8.02], [7.666, 4.291, 5.744], [3.064, 6.16, 15.263], [9.73, 7.758, 7.425], [4.455, 0.047, 12.121], [4.166, 2.169, 8.036], [10.123, 2.21, 12.871], [9.373, 4.705, 7.679], [0.446, 0.989, 12.043], [2.997, 0.378, 12.995], [2.11, 3.637, 13.791], [4.89, 8.663, 6.297], [4.547, 5.459, 15.502], [7.39, 8.42, 11.472], [5.179, 5.783, 9.405], [5.668, 7.724, 14.665], [7.02, 9.815, 10.707], [3.679, 10.112, 8.135], [10.27, 10.38, 7.152], [7.413, 0.055, 9.34], [9.988, 9.17, 8.166], [6.169, 7.696, 6.753], [6.127, 0.39, 8.317], [5.34, 7.384, 9.58], [3.256, 3.509, 11.114], [9.416, 6.224, 5.395], [9.2, 7.764, 5.89], [9.717, 3.324, 9.976], [2.66, 5.007, 10.978], [2.691, 6.464, 16.894], [1.71, 7.333, 10.413], [2.257, 8.688, 9.791], [8.571, 9.499, 8.843], [10.389, 3.931, 8.691], [6.167, 7.476, 10.968], [7.935, 1.531, 9.73], [7.178, 4.008, 10.446], [3.872, 8.146, 9.574], [5.631, 0.696, 13.033], [9.216, 4.729, 6.049], [3.746, 9.859, 6.515], [6.428, 7.874, 8.376], [5.076, 3.48, 5.887], [2.205, 9.547, 5.975], [0.645, 10.102, 5.819], [0.906, 2.618, 6.15], [0.977, 9.071, 8.786], [0.717, 1.18, 5.347], [4.694, 3.463, 10.336], [3.995, 2.358, 6.416], [5.842, 6.102, 6.454], [2.51, 2.918, 6.024], [4.596, 0.791, 8.798], [4.522, 0.549, 10.488], [0.59, 2.769, 7.77], [10.373, 3.712, 5.473], [2.111, 9.971, 10.824], [10.183, 8.895, 5.124], [7.469, 8.826, 13.01], [4.625, 8.986, 12.629], [7.514, 5.744, 15.521], [9.702, 4.592, 21.054], [9.128, 8.041, 16.772], [7.736, 4.874, 17.373], [4.303, 6.008, 19.186], [0.953, 0.457, 21.347], [6.202, 8.366, 22.444], [2.698, 3.119, 22.446], [6.202, 9.839, 21.055], [3.088, 1.187, 17.072], [9.725, 1.765, 18.743], [6.201, 1.867, 20.861], [1.081, 0.636, 19.156], [2.54, 9.278, 17.578], [4.45, 1.822, 22.819], [0.952, 1.827, 22.819], [4.476, 0.766, 19.221], [6.245, 2.162, 18.706], [9.702, 3.121, 22.446], [2.703, 9.842, 21.06], [9.66, 7.226, 18.656], [6.199, 3.118, 22.446], [9.684, 0.519, 17.131], [0.952, 7.075, 22.82], [9.705, 8.37, 22.448], [4.484, 10.063, 17.55], [2.702, 1.87, 20.861], [6.27, 0.807, 17.295], [4.451, 0.456, 21.346], [4.449, 5.704, 21.339], [7.858, 9.892, 17.466], [6.205, 7.116, 20.857], [4.415, 8.517, 19.001], [7.948, 1.823, 22.817], [6.258, 9.696, 14.271], [6.12, 3.655, 17.223], [2.708, 2.235, 18.71], [7.953, 7.073, 22.813], [0.951, 5.709, 21.343], [6.167, 7.508, 18.82], [0.948, 4.27, 22.873], [8.265, 3.112, 18.351], [4.466, 3.25, 18.982], [0.692, 3.427, 13.008], [4.45, 4.264, 22.867], [2.73, 0.626, 15.114], [9.828, 5.488, 17.185], [9.708, 1.872, 20.862], [2.702, 8.368, 22.446], [0.417, 8.403, 12.625], [6.157, 8.831, 17.238], [9.64, 1.782, 14.333], [7.959, 0.684, 19.213], [7.95, 4.265, 22.868], [8.026, 8.492, 18.997], [9.704, 9.842, 21.059], [0.712, 8.48, 18.881], [8.798, 7.642, 11.23], [6.201, 4.589, 21.054], [2.634, 7.494, 18.697], [4.467, 10.145, 15.441], [4.453, 7.071, 22.813], [2.7, 7.119, 20.859], [9.712, 7.121, 20.86], [0.693, 3.11, 18.685], [7.95, 5.704, 21.342], [2.064, 5.044, 14.624], [2.698, 4.592, 21.057], [7.951, 0.454, 21.346], [4.454, 9.512, 22.871], [7.95, 9.514, 22.872], [0.954, 9.518, 22.876], [4.428, 4.795, 17.566], [4.376, 7.935, 13.762], [0.96, 10.205, 14.722], [1.661, 1.06, 10.951], [3.358, 3.427, 12.756], [7.987, 10.068, 15.36], [2.318, 2.33, 10.556], [2.584, 3.946, 17.438], [0.937, 4.721, 17.799], [9.737, 0.276, 15.251], [1.014, 6.001, 19.157], [7.938, 5.924, 19.124], [8.735, 2.556, 12.104], [1.324, 9.803, 18.385], [1.303, 9.904, 12.73], [3.072, 7.446, 14.339], [6.052, 6.203, 17.338], [5.941, 6.404, 15.5], [8.889, 6.937, 15.343]]}, "structure_after_r2SCAN": {"cell_angstrom": [10.5, 10.5, 28.0], "elements": "Si Si Si O O Si O Si O O O O O Si O Si O Si O O O Si O O Si O O O O O Si Si Si O Si Si O Si O O O O Si O Si O O O O O Si Si O O O Si Si O O O Si O O Si O O O O O O O O O O Hf O Hf Hf Hf O O Hf O O O O O O Hf Hf O Hf Hf O O Hf Hf O O Hf Hf Hf O O O Hf O Hf O Hf Hf O O O O O Hf O O Hf O O O O O O O O O O Hf O O O O O Hf O O Hf O O O Hf Be O Be O O O O Ga Ga O O O Be Ga O O Be Ga", "tags": "011111111000010101011101111100100011001111100111110000000001000010010111211122221121122112212122121221212111221211121122111121211211222121222221111111111111111111", "positions_angstrom": [[6.223, 4.49, 6.492], [5.841, 4.313, 9.535], [8.291, 2.857, 10.551], [0.147, 5.829, 11.513], [9.42, 6.546, 13.572], [1.375, 5.775, 10.476], [0.955, 5.067, 9.094], [9.934, 7.133, 12.164], [2.165, 2.406, 14.77], [4.187, 0.811, 5.842], [7.568, 8.087, 5.944], [6.368, 3.982, 8.02], [7.666, 4.291, 5.744], [3.02, 6.093, 15.05], [9.73, 7.758, 7.425], [4.438, 0.052, 12.058], [4.166, 2.169, 8.036], [10.096, 2.18, 12.782], [9.373, 4.705, 7.679], [0.418, 0.971, 11.938], [2.978, 0.373, 12.9], [2.048, 3.576, 13.679], [4.89, 8.663, 6.297], [4.481, 5.345, 15.269], [7.384, 8.391, 11.408], [5.156, 5.771, 9.388], [5.621, 7.625, 14.498], [7.009, 9.807, 10.688], [3.679, 10.112, 8.135], [10.27, 10.38, 7.152], [7.414, 0.057, 9.325], [9.988, 9.17, 8.166], [6.169, 7.696, 6.753], [6.127, 0.39, 8.317], [5.336, 7.367, 9.555], [3.257, 3.483, 11.054], [9.416, 6.224, 5.395], [9.2, 7.764, 5.89], [9.714, 3.345, 9.985], [2.684, 4.991, 10.948], [2.702, 6.424, 16.683], [1.757, 7.31, 10.357], [2.278, 8.676, 9.742], [8.571, 9.499, 8.843], [10.389, 3.931, 8.691], [6.148, 7.449, 10.95], [7.94, 1.533, 9.701], [7.174, 4.019, 10.437], [3.888, 8.149, 9.534], [5.62, 0.68, 12.977], [9.216, 4.729, 6.049], [3.746, 9.859, 6.515], [6.428, 7.874, 8.376], [5.076, 3.48, 5.887], [2.205, 9.547, 5.975], [0.645, 10.102, 5.819], [0.906, 2.618, 6.15], [0.977, 9.071, 8.786], [0.717, 1.18, 5.347], [4.711, 3.44, 10.32], [3.995, 2.358, 6.416], [5.842, 6.102, 6.454], [2.51, 2.918, 6.024], [4.596, 0.791, 8.798], [4.514, 0.566, 10.465], [0.59, 2.769, 7.77], [10.373, 3.712, 5.473], [2.124, 9.963, 10.772], [10.183, 8.895, 5.124], [7.484, 8.763, 12.959], [4.621, 8.984, 12.532], [7.41, 5.615, 15.274], [9.606, 4.49, 20.834], [8.96, 7.916, 16.577], [7.649, 4.758, 17.13], [4.229, 5.911, 18.977], [0.857, 0.354, 21.127], [6.106, 8.263, 22.224], [2.602, 3.016, 22.226], [6.106, 9.737, 20.835], [3.038, 1.119, 16.903], [9.631, 1.666, 18.541], [6.105, 1.764, 20.642], [0.992, 0.532, 18.961], [2.44, 9.207, 17.39], [4.354, 1.72, 22.599], [0.856, 1.725, 22.6], [4.396, 0.677, 19.029], [6.15, 2.069, 18.483], [9.606, 3.018, 22.227], [2.607, 9.74, 20.841], [9.555, 7.106, 18.434], [6.103, 3.015, 22.226], [9.652, 0.362, 16.982], [0.856, 6.973, 22.6], [9.609, 8.267, 22.228], [4.399, 9.964, 17.369], [2.606, 1.767, 20.641], [6.184, 0.711, 17.089], [4.355, 0.353, 21.126], [4.353, 5.601, 21.12], [7.777, 9.789, 17.294], [6.109, 7.013, 20.637], [4.327, 8.413, 18.793], [7.852, 1.72, 22.598], [6.192, 9.635, 14.155], [6.024, 3.558, 17.019], [2.615, 2.159, 18.515], [7.857, 6.97, 22.593], [0.855, 5.606, 21.124], [6.082, 7.394, 18.598], [0.852, 4.167, 22.653], [8.172, 2.997, 18.127], [4.372, 3.164, 18.767], [0.646, 3.412, 12.87], [4.354, 4.161, 22.648], [2.651, 0.555, 14.97], [9.722, 5.371, 17.005], [9.612, 1.769, 20.643], [2.606, 8.265, 22.226], [0.362, 8.387, 12.482], [6.081, 8.738, 17.043], [9.678, 1.756, 14.271], [7.867, 0.584, 19.01], [7.854, 4.162, 22.649], [7.938, 8.381, 18.821], [9.608, 9.739, 20.84], [0.59, 8.376, 18.63], [8.775, 7.61, 11.103], [6.105, 4.487, 20.834], [2.542, 7.418, 18.48], [4.367, 10.03, 15.286], [4.357, 6.968, 22.593], [2.604, 7.016, 20.64], [9.616, 7.019, 20.64], [0.595, 3.006, 18.482], [7.854, 5.602, 21.122], [1.973, 4.984, 14.5], [2.602, 4.489, 20.838], [7.855, 0.351, 21.127], [4.358, 9.41, 22.651], [7.854, 9.411, 22.652], [0.858, 9.415, 22.656], [4.342, 4.708, 17.348], [4.358, 7.862, 13.583], [0.903, 10.11, 14.578], [1.652, 1.059, 10.87], [3.332, 3.371, 12.695], [7.932, 10.04, 15.217], [2.314, 2.322, 10.475], [2.484, 3.884, 17.254], [0.822, 4.61, 17.586], [9.687, 0.189, 15.095], [0.932, 5.897, 18.938], [7.821, 5.806, 18.905], [8.679, 2.512, 12.076], [1.188, 9.712, 18.154], [1.263, 9.872, 12.594], [3.034, 7.345, 14.082], [5.974, 6.104, 17.105], [5.862, 6.273, 15.268], [8.701, 6.891, 15.094]]}, "run_times": ["melt and quench of 2 cells with the learned potential PET-MAD, 64 runs (162 atoms): 2,162 to 5,181 s each on 4 vCPUs (AMD EPYC, Intel Xeon).", "r²SCAN relaxation, 127 runs (162 atoms): 99 to 544 s each on 16 vCPUs (AMD EPYC, Intel Xeon).", "HSE06 single point, 4 runs (162 atoms): 390 to 727 s each on 16 vCPUs (AMD EPYC, Intel Xeon)."]}